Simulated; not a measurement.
{"formula": "Mn4Si5O15", "space_group": "P-1", "property": "electric field gradients and quadrupole couplings", "method": {"name": "r²SCAN+U (U = 1.7 eV on Mn)", "program": "dft", "known_error": "In our tests on 74 crystals, none a known magnet or with a U, 83 quadrupole couplings lay typically 10% from the measured ones, but small ones can be far off, and in four salts with nearly degenerate d orbitals Fe's Mössbauer splittings were mostly 1.6 to 3 times too large."}, "notes": ["The gradients are for atoms at rest. Vzz is the tensor's principal value of largest size. A coupling is the size of eQVzz/h, for the isotope's tabulated quadrupole moment Q (Stone, IAEA, INDC(NDS)-0833, 2021). A site's number counts its element's sites in the structure's order.", "The gradients are those of the magnetic state, whose order, uneven filling of the orbitals or slight distortion can give a site a gradient or an asymmetry that the structure's symmetry forbids. Where it makes a site's atoms differ, the largest is given. An NQR line leaves out the hyperfine field of that order, which would split it.", "The remaining notes are on the crystal's structure and ground state.", "In our tests on oxides, the gap in r²SCAN with a U missed measured ones by 0.5 eV on average, and was about as often too wide as too narrow.", "r²SCAN+U can choose the wrong magnetic order, or give one to a crystal that really has none."], "caution": "Some of these results are doubtful; see the notes after them.", "structure": {"cell": {"a": 6.566, "b": 7.386, "c": 12.002, "alpha": 106.08, "beta": 94.97, "gamma": 93.71}, "sites": [["Mn", "2i", 0.0365, 0.1076, 0.1656], ["Mn", "2i", 0.1212, 0.3249, 0.4495], ["Mn", "2i", 0.1869, 0.4948, 0.7341], ["Mn", "2i", 0.2485, 0.7398, 0.0317], ["Si", "2i", 0.1652, 0.0622, 0.6492], ["Si", "2i", 0.2255, 0.2727, 0.9161], ["Si", "2i", 0.2956, 0.5408, 0.2549], ["Si", "2i", 0.381, 0.7274, 0.5177], ["Si", "2i", 0.4873, 0.2005, 0.1219], ["O", "2i", 0.0269, 0.0847, 0.343], ["O", "2i", 0.0358, 0.1731, 0.9614], ["O", "2i", 0.0987, 0.4021, 0.2637], ["O", "2i", 0.1113, 0.242, 0.6047], ["O", "2i", 0.1807, 0.5941, 0.545], ["O", "2i", 0.2037, 0.4846, 0.9112], ["O", "2i", 0.2549, 0.6447, 0.1566], ["O", "2i", 0.2705, 0.8272, 0.8912], ["O", "2i", 0.2629, 0.1494, 0.7857], ["O", "2i", 0.3304, 0.943, 0.5754], ["O", "2i", 0.3335, 0.0356, 0.1346], ["O", "2i", 0.3722, 0.6923, 0.3782], ["O", "2i", 0.3997, 0.3108, 0.4296], ["O", "2i", 0.4321, 0.2582, 0.9993], ["O", "2i", 0.4881, 0.4025, 0.2249]], "relaxed_in": "r²SCAN+U (U = 1.7 eV on Mn)", "starting_structure": "a calculated one from the Materials Project"}, "values": {"sites": {"Mn1": {"Vzz_1e21_V_per_m2": 4.9, "asymmetry": 0.39, "Vzz_axis": "at 80° to its shortest bond (to O)", "isotope": "55Mn", "quadrupole_coupling_size_MHz": 39.1, "highest_NQR_line_MHz": 11.4}, "Mn2": {"Vzz_1e21_V_per_m2": -4.86, "asymmetry": 0.37, "Vzz_axis": "at 78° to its shortest bond (to O)", "isotope": "55Mn", "quadrupole_coupling_size_MHz": 38.8, "highest_NQR_line_MHz": 11.3}, "Mn3": {"Vzz_1e21_V_per_m2": 6.03, "asymmetry": 0.3, "Vzz_axis": "at 66° to its shortest bond (to O)", "isotope": "55Mn", "quadrupole_coupling_size_MHz": 48.1, "highest_NQR_line_MHz": 14.2}, "Mn4": {"Vzz_1e21_V_per_m2": 5.93, "asymmetry": 0.19, "Vzz_axis": "towards a neighbouring O", "isotope": "55Mn", "quadrupole_coupling_size_MHz": 47.3, "highest_NQR_line_MHz": 14.1}, "Si1": {"Vzz_1e21_V_per_m2": -2.79, "asymmetry": 0.8}, "Si2": {"Vzz_1e21_V_per_m2": -2.85, "asymmetry": 0.49}, "Si3": {"Vzz_1e21_V_per_m2": 2.73, "asymmetry": 0.43}, "Si4": {"Vzz_1e21_V_per_m2": 2.93, "asymmetry": 0.76}, "Si5": {"Vzz_1e21_V_per_m2": -4.49, "asymmetry": 0.5}, "O1": {"Vzz_1e21_V_per_m2": -6.52, "asymmetry": 0.9, "isotope": "17O", "quadrupole_coupling_size_MHz": 4.04, "highest_NQR_line_MHz": 1.09}, "O2": {"Vzz_1e21_V_per_m2": 4.0, "asymmetry": 0.26, "isotope": "17O", "quadrupole_coupling_size_MHz": 2.48, "highest_NQR_line_MHz": 0.734}, "O3": {"Vzz_1e21_V_per_m2": 4.5, "asymmetry": 0.58, "isotope": "17O", "quadrupole_coupling_size_MHz": 2.79, "highest_NQR_line_MHz": 0.791}, "O4": {"Vzz_1e21_V_per_m2": 5.15, "asymmetry": 0.9, "isotope": "17O", "quadrupole_coupling_size_MHz": 3.19, "highest_NQR_line_MHz": 0.857}, "O5": {"Vzz_1e21_V_per_m2": -4.97, "asymmetry": 0.89, "isotope": "17O", "quadrupole_coupling_size_MHz": 3.08, "highest_NQR_line_MHz": 0.829}, "O6": {"Vzz_1e21_V_per_m2": -5.64, "asymmetry": 0.8, "isotope": "17O", "quadrupole_coupling_size_MHz": 3.49, "highest_NQR_line_MHz": 0.954}, "O7": {"Vzz_1e21_V_per_m2": 9.37, "asymmetry": 0.16, "isotope": "17O", "quadrupole_coupling_size_MHz": 5.8, "highest_NQR_line_MHz": 1.73}, "O8": {"Vzz_1e21_V_per_m2": -6.9, "asymmetry": 0.43, "isotope": "17O", "quadrupole_coupling_size_MHz": 4.27, "highest_NQR_line_MHz": 1.24}, "O9": {"Vzz_1e21_V_per_m2": 8.42, "asymmetry": 0.11, "isotope": "17O", "quadrupole_coupling_size_MHz": 5.21, "highest_NQR_line_MHz": 1.56}, "O10": {"Vzz_1e21_V_per_m2": 8.84, "asymmetry": 0.11, "isotope": "17O", "quadrupole_coupling_size_MHz": 5.47, "highest_NQR_line_MHz": 1.64}, "O11": {"Vzz_1e21_V_per_m2": -5.4, "asymmetry": 0.94, "isotope": "17O", "quadrupole_coupling_size_MHz": 3.34, "highest_NQR_line_MHz": 0.892}, "O12": {"Vzz_1e21_V_per_m2": 8.91, "asymmetry": 0.23, "isotope": "17O", "quadrupole_coupling_size_MHz": 5.52, "highest_NQR_line_MHz": 1.64}, "O13": {"Vzz_1e21_V_per_m2": 9.36, "asymmetry": 0.26, "isotope": "17O", "quadrupole_coupling_size_MHz": 5.79, "highest_NQR_line_MHz": 1.71}, "O14": {"Vzz_1e21_V_per_m2": 7.36, "asymmetry": 0.97, "isotope": "17O", "quadrupole_coupling_size_MHz": 4.55, "highest_NQR_line_MHz": 1.21}, "O15": {"Vzz_1e21_V_per_m2": -8.23, "asymmetry": 0.77, "isotope": "17O", "quadrupole_coupling_size_MHz": 5.1, "highest_NQR_line_MHz": 1.4}}}, "ground_state": {"method": "r²SCAN+U", "program": "dft", "energy_above_hull_meV_per_atom": 67, "magnetic_order": "antiferromagnetic", "kind_of_order_is_decided_in_this_method": false}, "notes_on_the_results": {"notes": ["By Löwdin's projections, Mn1's d orbitals hold 5.20 electrons, and dxy + dx²−y² − (dxz + dyz)/2 − dz² is +0.03, with z along the axis of Vzz; Mn3's d orbitals hold 5.22 electrons, and dxy + dx²−y² − (dxz + dyz)/2 − dz² is +0.04, with z along the axis of Vzz; Mn4's d orbitals hold 4.97 electrons, and dxy + dx²−y² − (dxz + dyz)/2 − dz² is +0.46, with z along the axis of Vzz. These counts move charge from anions to cations, so they compare only between sites with like neighbours, and to about 0.03 electron. A positive imbalance makes Vzz more positive, but uneven p orbitals, which aren't counted, often outweigh it.", "Where the asymmetry is near 1, Vzz's sign and axis say little.", "The remaining notes are on the crystal's structure and ground state.", "The magnetic order is undecided, since the lowest states are too close to rank with confidence.", "The electrons with a U may settle in several states, and this is the lowest that a search found in this cell."]}, "run_times": {"this_property": ["r²SCAN+U single point with electric field gradients (96 atoms, 42 k-points, spin-polarised): 11 min on 16 vCPUs (Intel Xeon).", "r²SCAN+U single point (96 atoms, 42 k-points, spin-polarised): 6.9 min on 32 vCPUs (Intel Xeon).", "Together these used 6.7 vCPU-hours."]}}